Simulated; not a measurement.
{"material": "A free film of monoclinic (P2₁/c) Hf0.5Zr0.5O2 with (100) faces, 12 layers of cations thick, at its crystal's own lattice, bare", "series": ["A free film of Hf0.5Zr0.5O2 with faces that come from the fluorite cube's {100}, 12 layers of cations thick, at its crystal's own lattice, bare. What changes is the phase and its face.", "A free film of monoclinic (P2₁/c) Hf0.5Zr0.5O2 with (100) faces, at its crystal's own lattice, bare. What changes is the thickness.", "A free film of a compound in the phase monoclinic (P2₁/c) with (100) faces, 12 layers of cations thick, at its crystal's own lattice, bare. What changes is the compound."], "method": "Plane-wave PAW DFT in VASP 6.6.1, with static nuclei and a 600 eV cutoff, on a neutral periodic film of Hf12Zr12O48 with 14 Å of vacuum and a dipole correction. It was cut from the crystal's r²SCAN+rVV10 structure (indexed on a cell of 5.107, 5.209 and 5.268 Å at 90.0°, 99.2° and 90.0°), with a face of 5.209 × 5.268 Å at 90.0°. Hf and Zr fill alternate planes, which cross the film. Energies are on a 2×2 k-mesh that is shifted off Γ. Levels are on a 2×2 one with Γ, which can miss a band's edge, and so are HSE06's energies, as differences from r²SCAN+rVV10's. One-shot HSE06 is HSE06's energy and levels on r²SCAN+rVV10's orbitals, without self-consistency. There is no vibrational energy, substrate or electrode. The learned potential PET-MAD, with an electrostatic term of ours, relaxed 162 arrangements of a face on 1 cut between the layers of cations, with the inside held, and then 20 whole films. It also relaxed 4 starts made from the forms that like films take at another thickness or strain, in a smaller cell or in a like compound, or from its own with Hf and Zr exchanged. With steps from PET-MAD, r²SCAN+rVV10 relaxed 3 structures, and this is the lowest that keeps the phase. The others ended +0.11 and +0.22 eV from it. No larger cell was searched, and no other phase unless this film or a like one fell into it. Every atom was free, with no symmetry. The other functionals' values are single points on that structure and on its crystal's. By our own marks, a film keeps its phase if at most a twentieth of its middle layers' bonds break, as few are new, and as vectors they lie within 0.42 Å of the crystal's on average. A bond that moves by over 1.2 Å counts as broken.", "known_errors": ["r²SCAN+rVV10's bare surface energies, as means over Wulff shapes, against 17 measured on oxides, nearly all by calorimetry on powders: 28% off on average (our mark is 25%), and 7 are too large in size; the changes between them are 79% off (mark 50%), and 37 of 49 go the right way. This missed our marks. The measurements disagree too: monoclinic ZrO2 has 3.45 J/m² by its heat of solution (Radha et al., 2009), and 1.93 by that of adsorbing water (Drazin and Castro, 2015).", "r²SCAN+rVV10's shifts of the outer atoms, against 18 from diffraction on TiO2, Al2O3, MgO and ZnO: 64% off on average (our mark is 40%), and 12 are too large in size; 16 of 18 have the right sign. This missed our marks.", "The crystals' ionisation energies in HSE06, one-shot or self-consistent, against 9 from photoemission on oxides and GaN: 7% off on average (our mark is 10%), and 3 are too large in size; the changes between them are 71% off (mark 50%), and 24 of 27 go the right way. This missed our marks.", "A search with twice the effort, from another seed, found a lower form, by over 0.02 J/m², in 0 of 40 bare films that keep their phase. The largest gain was 0.00 J/m², or 0% of their mean surface energy.", "The records give the forms so found, but a film with no such start may have missed as much.", "In PBEsol, Quantum ESPRESSO's energies for each area differ from VASP's by 1.1% on average, in 82 of our bare films.", "On average over the 306 of our bare Hf0.5Zr0.5O2 films that had both, one-shot HSE06 differs from self-consistent HSE06 by 0.2% in the energy for each area, +0.05 eV (+0.6%) in the ionisation energy and +0.13 eV (+2.4%) in the gap."], "thickness_at_the_crystal's_density_nm": 3.02, "r²SCAN+rVV10_phase": "Of the 68 bonds that its middle has as cut, it has broken 0, and it has made 0 new. As vectors they lie 0.00 Å from the crystal's. The coordination there is 6.8. So it keeps its phase.", "energies": {"about": "The film's energy over that of its crystal, for the area of its two faces, so it's their mean.", "surface_energy_J_per_m2": {"r²SCAN+rVV10": 2.064, "r²SCAN": 1.834, "PBEsol": 1.695, "LDA": 1.915, "one-shot HSE06": 1.716, "spread_as_percent_of_the_main_value": 18}, "the_compound's_usual_phase": "monoclinic (P2₁/c)", "the_film's_energy_over_that_phase's_crystal_meV_per_cation": {"r²SCAN+rVV10": 294.5, "r²SCAN": 261.8, "PBEsol": 241.9, "LDA": 273.4, "one-shot HSE06": 244.9}}, "r²SCAN+rVV10_stress": {"about": "The film's stress beyond its crystal's, as the mean of its two faces. It's positive where a face would shrink, and x is along the cell's first axis.", "surface_stress_N_per_m": {"xx": 0.78, "yy": -0.53, "xy": -0.01}}, "levels_eV": {"the_top's_vacuum_over_the_bottom's": {"r²SCAN+rVV10": 0.0, "r²SCAN": 0.0, "PBEsol": 0.0, "LDA": 0.0}, "about_the_edges": "Against the vacuum beside each face. The film's own edges are its last filled and first empty levels, wherever in the film they lie. The crystal's edges are those of the bulk, placed by the mean potential at the middle layers' cations, so they leave out surface states and confinement.", "the_film's_own_edges": {"r²SCAN+rVV10": {"top": {"ionisation_energy": 7.53, "electron_affinity": 3.54}, "bottom": {"ionisation_energy": 7.53, "electron_affinity": 3.55}, "gap": 3.98}, "one-shot HSE06": {"top": {"ionisation_energy": 8.26, "electron_affinity": 3.1}, "bottom": {"ionisation_energy": 8.26, "electron_affinity": 3.1}, "gap": 5.17}}, "the_crystal's_edges": {"r²SCAN+rVV10": {"top": {"ionisation_energy": 7.81, "electron_affinity": 3.55}, "bottom": {"ionisation_energy": 7.81, "electron_affinity": 3.55}, "gap": 4.27}, "one-shot HSE06": {"top": {"ionisation_energy": 8.54, "electron_affinity": 3.09}, "bottom": {"ionisation_energy": 8.55, "electron_affinity": 3.1}, "gap": 5.45}}}, "r²SCAN+rVV10_structure": {"about": "Coordinations are Hoppe's effective ones, with their weighted bond lengths. An anion's charge is Bader's, with its hydrogens'. A face's anions are those down to 1.2 Å under its outer layer of cations.", "space_group_within_0.05_A": "P2_1", "its_cut_leaves_two_like_faces": true, "the_crystal": {"coordination": 6.7, "bond_A": 2.134, "bader_charge_e": 2.66, "anions": ["4 O on 3 cations at 2.09 Å, -1.31 e", "4 O on 4 cations at 2.20 Å, -1.36 e"]}, "layers_of_cations_from_the_top": {"coordination": [5.2, 6.7, 6.8, 6.8, 6.8, 6.8, 6.8, 6.8, 6.8, 6.8, 6.7, 5.2], "bond_A": [2.078, 2.13, 2.135, 2.134, 2.134, 2.134, 2.134, 2.134, 2.134, 2.135, 2.13, 2.078], "bader_charge_e": [2.57, 2.65, 2.66, 2.66, 2.66, 2.66, 2.66, 2.66, 2.66, 2.66, 2.65, 2.57]}, "spacings_between_them_A": [2.203, 2.797, 2.247, 2.792, 2.251, 2.791, 2.25, 2.792, 2.248, 2.797, 2.203], "their_changes_from_the_crystal's_percent": [-2.1, 0.2, -0.2, 0.0, 0.0, 0.0, 0.0, 0.1, -0.1, 0.2, -2.1], "each_face's_anions_and_any_foreign_ones_inside": {"top": ["2 O on 2 cations at 1.97 Å, -1.21 e", "2 O on 4 cations at 2.24 Å, -1.38 e"], "bottom": ["2 O on 2 cations at 1.97 Å, -1.21 e", "2 O on 4 cations at 2.24 Å, -1.38 e"]}, "cell_A": [[5.209, 0.0, 0.0], [0.0, 5.268, 0.0], [0.0, 0.0, 43.4]], "fractional_positions": {"O": "0.8164 0.5916 0.8391; 0.6750 0.0901 0.8388; 0.2662 0.5427 0.7979; 0.2413 0.0373 0.7978; 0.7475 0.5140 0.7823; 0.7607 0.0107 0.7822; 0.1581 0.4323 0.7413; 0.3427 0.9304 0.7408; 0.8450 0.7819 0.7239; 0.6551 0.2804 0.7234; 0.2632 0.6962 0.6805; 0.2442 0.1920 0.6804; 0.7454 0.6742 0.6681; 0.7617 0.1701 0.6680; 0.1563 0.5860 0.6252; 0.3428 0.0848 0.6245; 0.8432 0.9376 0.6078; 0.6564 0.4363 0.6073; 0.2625 0.8518 0.5643; 0.2451 0.3476 0.5642; 0.7451 0.8302 0.5521; 0.7623 0.3262 0.5519; 0.1562 0.7416 0.5090; 0.3428 0.2404 0.5084; 0.8429 0.0934 0.4917; 0.6562 0.5920 0.4911; 0.2620 0.0075 0.4481; 0.2449 0.5034 0.4480; 0.7448 0.9860 0.4359; 0.7620 0.4820 0.4358; 0.1558 0.8977 0.3928; 0.3423 0.3965 0.3922; 0.8422 0.2493 0.3755; 0.6559 0.7480 0.3749; 0.2610 0.1644 0.3320; 0.2448 0.6601 0.3319; 0.7436 0.1424 0.3197; 0.7623 0.6383 0.3196; 0.1545 0.0549 0.2767; 0.3438 0.5536 0.2761; 0.8417 0.4051 0.2592; 0.6575 0.9030 0.2588; 0.2596 0.3253 0.2179; 0.2466 0.8220 0.2178; 0.7404 0.2988 0.2022; 0.7650 0.7935 0.2022; 0.1745 0.2465 0.1612; 0.3147 0.7449 0.1609", "Zr": "0.9303 0.2867 0.8165; 0.4528 0.2709 0.7646; 0.9589 0.4397 0.7002; 0.4607 0.4267 0.6483; 0.9614 0.5952 0.5841; 0.4615 0.5825 0.5321; 0.9614 0.7510 0.4679; 0.4609 0.7384 0.4160; 0.9600 0.9073 0.3517; 0.4580 0.8948 0.2999; 0.9518 0.0648 0.2355; 0.4292 0.0492 0.1836", "Hf": "0.5694 0.7869 0.8142; 0.0517 0.7703 0.7646; 0.5465 0.9401 0.7001; 0.0450 0.9266 0.6484; 0.5445 0.0955 0.5840; 0.0444 0.0824 0.5322; 0.5442 0.2512 0.4678; 0.0441 0.2382 0.4161; 0.5444 0.4076 0.3516; 0.0457 0.3945 0.2999; 0.5508 0.5656 0.2354; 0.0684 0.5492 0.1858"}}, "run_times": ["a crystal's r²SCAN+rVV10 relaxation in VASP, with steps from PET-MAD (12 atoms): 255 s on 16 vCPUs (AMD EPYC).", "a search of the faces with the learned potential PET-MAD, 2 runs (72 atoms): 157 to 347 s each on 16 vCPUs (AMD EPYC, Intel Xeon).", "a film's r²SCAN+rVV10 relaxation in VASP, with steps from PET-MAD, 4 runs (72 atoms): 848 to 2,421 s each on 32 vCPUs (AMD EPYC, Intel Xeon).", "relaxations with the learned potential PET-MAD (72 atoms): 24 s on 8 vCPUs (AMD EPYC).", "a film's single points in VASP, in r²SCAN+rVV10, r²SCAN, PBEsol and the LDA, with Bader's charges by critic2 (72 atoms): 2,455 s on 32 vCPUs (Intel Xeon).", "a film's one-shot HSE06 single point in VASP, after one in r²SCAN+rVV10 (72 atoms): 2,778 s on 16 vCPUs (Intel Xeon).", "a crystal's single points in VASP, in r²SCAN+rVV10, r²SCAN, PBEsol and the LDA, with Bader's charges by critic2 (12 atoms): 189 s on 8 vCPUs (AMD EPYC).", "a crystal's one-shot HSE06 single point in VASP, after one in r²SCAN+rVV10, 2 runs (12 atoms): 116 to 210 s each on 8 vCPUs (AMD EPYC).", "a crystal's single points in VASP, in r²SCAN+rVV10, r²SCAN, PBEsol and the LDA, with Bader's charges by critic2 (12 atoms): 322 s on 16 vCPUs (AMD EPYC)."]}